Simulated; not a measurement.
{"formula": "Pd4GaAs", "space_group": "Pnma", "property": "electric field gradients and quadrupole couplings", "method": {"name": "r²SCAN", "program": "dft", "known_error": "In our tests on 74 crystals, 83 quadrupole couplings of various elements lay typically 10% from the measured ones, and within 25% four times in five, though small ones can be far off."}, "notes": ["The gradients are for atoms at rest. Vzz is the tensor's principal value of largest size. A coupling is the size of eQVzz/h, for the isotope's tabulated quadrupole moment Q (Stone, IAEA, INDC(NDS)-0833, 2021). A site's number counts its element's sites in the structure's order."], "caution": "Some of these results are doubtful; see the notes after them.", "values": {"sites": {"Pd1": {"Vzz_1e21_V_per_m2": null}, "Pd2": {"Vzz_1e21_V_per_m2": null}, "Pd3": {"Vzz_1e21_V_per_m2": null}, "Pd4": {"Vzz_1e21_V_per_m2": null}, "Ga": {"Vzz_1e21_V_per_m2": 6.08, "asymmetry": 0.34, "isotope": "69Ga", "quadrupole_coupling_size_MHz": 25.1, "highest_NQR_line_MHz": 12.8}, "As": {"Vzz_1e21_V_per_m2": -4.1, "asymmetry": 0.07, "Vzz_axis": "at 51° to its shortest bond (to Pd)", "isotope": "75As", "quadrupole_coupling_size_MHz": 30.9, "highest_NQR_line_MHz": 15.4}}}, "structure": {"cell": {"a": 6.67, "b": 3.489, "c": 15.673}, "sites": [["Pd", "4c", 0.0237, 0.25, 0.0693], ["Pd", "4c", 0.0448, 0.25, 0.7866], ["Pd", "4c", 0.1306, 0.25, 0.559], ["Pd", "4c", 0.1236, 0.25, 0.3401], ["Ga", "4c", 0.2586, 0.25, 0.1912], ["As", "4c", 0.2503, 0.25, 0.9398]], "relaxed_in": "r²SCAN", "starting_structure": "a calculated one from the Alexandria database"}, "ground_state": {"method": "r²SCAN", "program": "dft", "energy_above_hull_meV_per_atom": 8, "magnetic_order": "none"}, "notes_on_the_results": {"notes": ["In 10²¹ V/m², Vzz comes out as +3.43 (asymmetry 0.29) at Pd1, +1.68 (asymmetry 0.39) at Pd2, −1.89 (asymmetry 0.97) at Pd3 and +1.81 (asymmetry 0.84) at Pd4. That isn't given as a value, since it's what is left of large parts that cancel, on which our codes have disagreed.", "Among the atoms of As, Vzz lies along 2 different directions.", "By Löwdin's projections, As's p orbital along the axis of Vzz holds 1.20 electrons, and the two across it 1.15 each on average. These counts move charge from anions to cations, so they compare only between sites with like neighbours, and to about 0.03 electron. In our tests an imbalance of under 0.2 electron followed the gradient poorly.", "At Ga, a coarser mesh of k-points may change the gradient by up to a quarter, or by 0.04 × 10²¹ V/m² where it is small.", "Where the asymmetry is near 1, Vzz's sign and axis say little.", "The remaining notes are on the crystal's structure and ground state.", "The crystal lies 8 meV per atom above another structure of this formula, one built by analogy with a form of Pd₄SiAs, in space group Pnma too but with its atoms arranged differently."]}, "run_times": {"this_property": ["r²SCAN single point with electric field gradients, 2 runs (24 atoms): 15 s (288 k-points) and 83 s (504 k-points) on 16 vCPUs.", "r²SCAN single point (24 atoms, 288 k-points): 78 s on 16 vCPUs (Intel Xeon).", "Together these used 47 vCPU-minutes."]}}